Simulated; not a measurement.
{"property": "binding energies and charge levels of a defect pair", "host": "litharge-type SnO", "formula": "SnO", "space_group": "P4/nmm", "defect": "Na on a site of Sn next to a vacancy of Sn", "symbol": "Na_Sn–v_Sn", "method": "The defects' values and the gaps are calculated by DFT, and not measured. The main ones are the hybrid HSE06's, with r²SCAN's beside them where those were obtained. The program is the DFT code, a plane-wave PAW code, at 420 eV, with one mean-value k-point in each supercell. In every functional the cell is held at r²SCAN's lattice, and the host's sites and the distances between them are r²SCAN's. At each charge r²SCAN relaxed many starts in the small cell (sites, bonds made or broken, spins and random moves), and the best of those in the main cell. HSE06 then relaxed the best few at the charges that might be stable, with further starts where a carrier might settle on one atom. Charged cells have Kumagai and Oba's correction (Phys. Rev. B 89, 195205), by our own code, with the static permittivity. Band edges are the perfect crystal's in the same functional, a hybrid's from a coarse mesh plus r²SCAN's change to a fine one, and they aren't shifted to the measured gap. As a check of the size, r²SCAN's lowest structures were relaxed again in the large cell. There is no spin–orbit coupling, dispersion term or vibrational energy. Each run's spin is collinear and fixed. Open shells with no net spin were tried only on dangling bonds in a covalent crystal, or where some moments had turned over by themselves. Holes on separate anions were mostly tried only with parallel spins, so their net spin is undecided.", "known_error": "Against 60 measured levels of pairs, most of them in Si and none a deep one in an oxide, this method's HSE06 missed by 0.09 eV on average and by at most 0.42, so close levels or spins may be in the wrong order, and 14 of the 60 came out metastable or at or beyond a band's edge. Against 18 measured binding energies HSE06 missed by 0.21 eV on average and by at most 0.74, nearly always binding too strongly. Other functionals' values weren't checked against measurements. Levels in wide-gap oxides and nitrides are probably less sure, since they move with the share of exact exchange. The large cell moved about 95% of r²SCAN's levels and bindings by 0.09 eV or less, though it tends to move a layered host's further. Searching 61 defects again, with three times the random moves, found a lower state in HSE06 for 5 of them, by 0.2 to 0.5 eV, and at 7 of 183 stable charges.", "definitions": "The two parts are nearest neighbours of their kinds of site, and an interstitial lies beside its partner or on an atom beside it. A binding energy is the separate parts' energy less the pair's, so it's positive where they attract. At a fixed charge the parts share it in the cheapest way that their counted states allow, which may leave a hole (h⁺) or an electron (e⁻) to the crystal. At a given Fermi level each has its own stable charge, and electrons come and go at that level. A neutral defect is the lowest of its neutral state and its charged ones with their carriers given to the crystal, at the band's edge or self-trapped. Each charge has the lowest sites, shape and spin that were found for it, so a level may join states on unlike sites. Levels are thermodynamic. Stable charges, structures and unlabelled values are HSE06's. A level at or just beyond an edge is of a localised state, and may lie inside the real gap, above all where HSE06's is too narrow. Another functional's values are for the same charges, from its own valence band, and may lie outside its own gap. They're left out where no such state was obtained in it, or its lowest isn't counted. A state isn't counted if a carrier has over 30% of its weight spread on the far half of the atoms, so shallow, hydrogen-like levels are missing, and such a donor or acceptor shows as charged across the gap. Nor is one in which the host breaks down at an extreme charge, by joining its anions with more holes than the parts bring or by further atoms leaving their sites, though most that have a milder charge's shape do count, as do most pairs with v_O at +2. Such states weren't searched in full. A state's energy is its cell's less the perfect cell's, with its electrons exchanged at the valence band's top and no reservoir for its atoms. Its nearest atoms are in Å from its middle. An atom's moment is the spin in its share of the cell, which can be a neighbour's dangling bond's. A small v is a vacancy.", "notes_with_values_in_HSE06_unless_they_name_another_method": [], "band_gap_eV": {"HSE06": 0.61, "r2SCAN": 0.37}, "binding_energies": {"at_fixed_charge": [{"reaction": "Na_Sn(-1) + v_Sn(-2) → Na_Sn–v_Sn(-3)", "binding_eV": {"HSE06": -0.17, "r2SCAN": -0.19, "r2SCAN_in_the_large_cell": -0.14}}], "by_fermi_level_in_HSE06": [{"fermi_level": "the valence band's top", "reaction": "Na_Sn(-1) + v_Sn(-2) → Na_Sn–v_Sn(-3)", "binding_eV": {"HSE06": -0.17}}, {"fermi_level": "mid-gap", "reaction": "Na_Sn(-1) + v_Sn(-2) → Na_Sn–v_Sn(-3)", "binding_eV": {"HSE06": -0.17}}, {"fermi_level": "the conduction band's bottom", "reaction": "Na_Sn(-1) + v_Sn(-2) → Na_Sn–v_Sn(-3)", "binding_eV": {"HSE06": -0.17}}], "between_neutral_defects_in_HSE06": {"binding_eV": {"HSE06": -0.17}, "with_their_carriers_in_the_crystal": ["Na_Sn–v_Sn(-3)", "Na_Sn(-1)", "v_Sn(-2)"]}, "further_apart_in_r2SCAN": {"charge": -3, "about": "Some pairings beyond nearest neighbours, on the nearest pair's kinds of site, each relaxed once at its spin, with no search. A negative energy means that it's bound more strongly.", "pairings": [{"sites_apart_Å": 4.94, "energy_above_the_nearest_pair_eV": {"r2SCAN": 0.06}}]}}, "stable_charges_in_HSE06": [-3], "charge_transition_levels": [], "parts_alone": {"Na_Sn": {"stable_charges_in_HSE06": [-1], "charge_transition_levels": []}, "v_Sn": {"stable_charges_in_HSE06": [-2], "charge_transition_levels": []}}, "states": [{"method": "HSE06", "charge": -3, "stable_for_fermi_levels_eV": [0.0, 0.61], "net_spin_μB": 0, "structure": "One Na lies on a 4-fold site of Sn, with 4 O at 2.30 to 2.32 Å. A 4-fold site of Sn is empty, 3.85 Å from the Na.", "energy_eV": {"HSE06": 10571.078}, "of_which_Kumagai_Oba_correction_eV": 1.668, "nearest_atoms": ["Na 0.95 0.96 1.37", "O 0.95 2.97 2.49", "O 2.99 0.93 2.47", "O 0.93 -1.08 2.46", "O -1.10 0.96 2.46", "O -0.94 1.10 -2.68", "O -0.97 -3.06 -2.68", "O 1.15 -1.00 -2.66", "O -3.08 -0.95 -2.64"]}], "search": {"charges_tried": [-5, -4, -3, -2, -1], "r2SCAN_relaxations_in_the_small_cell": 294, "r2SCAN_relaxations_in_the_main_cell": 11, "HSE06_relaxations": 1}, "host_crystal": {"lattice": "relaxed in r²SCAN", "primitive_cell_Å": ["3.8076 0.0000 0.0000", "0.0000 3.8076 0.0000", "0.0000 0.0000 4.9395"], "atoms_Å": ["Sn 0.9519 0.9519 1.1471", "Sn 2.8557 2.8557 3.7924", "O 2.8557 0.9519 0.0000", "O 0.9519 2.8557 0.0000"], "static_permittivity_in_r2SCAN_xx_yy_zz": [20.8, 20.8, 11.6], "supercells": {"small": {"atoms": 72, "nearest_image_Å": 11.3}, "main": {"atoms": 120, "nearest_image_Å": 13, "matrix": [[-1, -2, 2], [2, 1, 2], [-2, 3, 0]], "k_point": [0.23, -0.23, -0.25]}, "large": {"atoms": 240, "nearest_image_Å": 17}}}, "run_times": ["search of many r²SCAN relaxations, four at a time, in the small cell, 8 runs (71 to 72 atoms): 901 to 2,912 s each on 16 vCPUs (AMD EPYC, Intel Xeon).", "r²SCAN relaxation, in the main cell, 14 runs: 53 to 258 s each on 8 vCPUs (AMD EPYC).", "HSE06 band edges, in the primitive cell (4 atoms): 7 s on 32 vCPUs (AMD EPYC).", "r²SCAN band edges, in the primitive cell, 2 runs (4 atoms): 6 to 8 s each on 32 vCPUs (AMD EPYC).", "HSE06 relaxation, in the main cell, 2 runs: 6 to 7 s each on one H100.", "r²SCAN relaxation, in the large cell, 2 runs: 5 to 6 s each on one H100."]}